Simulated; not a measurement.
{"material": "amorphous Hf₃₈Si₃₂Y₃₀ oxynitride with 24% N", "family": "amorphous high-κ oxides", "design": {"base": "Y", "second": "Hf", "second_percent": 38, "third": "Si", "third_percent": 32, "fourth": null, "fourth_percent": 0, "nitrogen": 24}, "nominal_atomic_percent": {"Hf": 14.33, "N": 14.95, "O": 47.34, "Si": 12.07, "Y": 11.31}, "method": "One cell of this glass, which learned potentials quenched from the melt and DFT then relaxed. One cell's values scatter about the glass's. Springs kept the hot anions from pairing. So fast a quench leaves more disorder than a real glass has, and the composition may really crystallise or unmix. VASP then calculated the cells in r²SCAN+rVV10 at one k-point, without spin. A cell counts as relaxed if no force is over 0.15 eV/Å. A learned potential proposes how the ions follow a strain or a field, and directions in which it slides are pinned. That can leave one cell's modulus a fifth too high. The moduli are Voigt's averages, an upper bound. Neighbours are counted within 1.32 times the cation's usual distance to its three nearest anions, and their means are over the cations. The mean bond length averages each kind of bond's median. The formation energy is from the elements' crystals and molecules, whose runs had their own cutoff and k-meshes, with no correction. The electrons' responses are plain r²SCAN's. The spectrum is of independent electrons on a finer mesh, with the empty bands raised by HSE06's shift. Tauc's line is fitted where α is 30,000 to 200,000 per cm, and no gap is given where it ends well below the cells' lowest transitions. The index is at 633 nm, from ε∞ in a finite field, with that spectrum's dispersion.", "check_against_measurements": {"summary": "Against measurements on dense films and bulk glasses of oxides and oxynitrides, this method's mean error, and its root-mean-square error in a change, were: density 1% low and 5% (45 cases); Young's modulus 18% low and 21% (29 cases); index 1% high and 3% (34 cases); dielectric constant κ 3% low and 37% (76 cases); Tauc gap 13% low and 23% (31 cases, and 1 with no value). Over amorphous materials of all sorts, they were 1% high and 2% for 50 bond lengths, and 1% high and 13% for 53 coordination numbers. No formation energy or thermal conductivity was compared.", "properties": {"density": {"bar": "met", "least_change_taken_as_resolved": "12%"}, "Young's modulus": {"bar": "missed, with an error in a change of 21% (23% among films), against a bar of 11% and 64% for predicting no change", "least_change_taken_as_resolved": "26%"}, "refractive index": {"bar": "missed, with an error in a change of 4.1% among films, against a bar of 3.5% and 19% for predicting no change", "least_change_taken_as_resolved": "7%"}, "dielectric constant κ": {"bar": "missed, with an error in a change of 37% (45% among films), against a bar of 15% and 90% for predicting no change", "least_change_taken_as_resolved": "57%"}, "Tauc gap": {"bar": "missed, with an error in a change of 23%, against a bar of 9% and 39% for predicting no change", "least_change_taken_as_resolved": "26%"}, "mean bond length": {"bar": "missed, with an error in a change of 2.7% among films, against a bar of 2% and 22% for predicting no change", "least_change_taken_as_resolved": "4%"}, "mean coordination number": {"bar": "missed, with an error in a change of 13% (15% among films), against a bar of 10% and 69% for predicting no change", "least_change_taken_as_resolved": "17%"}}}, "atoms_in_the_cell": {"Hf": 14, "N": 15, "O": 48, "Si": 13, "Y": 11}, "density_g_per_cm3": 6.191, "youngs_modulus_gpa": 142.539, "mean_coordination": 5.605, "mean_bond_length_angstrom": 2.096, "formation_energy_ev_per_atom": -3.032, "bulk_modulus_gpa": 119.93, "shear_modulus_gpa": 54.742, "failures": [], "structure_from_the_learned_potential": {"cubic_cell_side_angstrom": 10.914, "positions_angstrom": {"Hf": [[0.124, 1.346, 4.932], [4.156, 4.156, 8.797], [8.697, 1.882, 2.695], [5.078, 8.842, 4.803], [5.76, 3.42, 4.011], [0.57, 6.777, 4.246], [3.801, 6.378, 3.29], [1.082, 2.899, 8.41], [2.48, 3.492, 5.608], [1.94, 9.857, 8.768], [5.878, 0.75, 1.908], [2.915, 2.685, 2.186], [2.135, 9.355, 5.884], [5.887, 4.558, 1.023]], "N": [[4.257, 2.221, 5.769], [9.477, 0.195, 3.711], [2.37, 1.108, 0.907], [10.047, 2.89, 4.095], [10.002, 5.532, 3.686], [10.568, 1.236, 0.903], [3.073, 2.342, 9.269], [9.448, 3.576, 1.54], [0.866, 2.527, 6.404], [5.707, 9.773, 0.836], [3.288, 7.646, 4.987], [3.752, 10.596, 9.726], [6.314, 10.042, 3.488], [4.495, 1.69, 3.152], [1.019, 3.695, 2.107]], "O": [[2.791, 8.454, 7.73], [7.336, 7.789, 1.948], [5.733, 2.934, 8.601], [1.339, 5.21, 5.415], [0.758, 7.682, 6.097], [0.411, 9.924, 7.213], [7.535, 5.36, 0.226], [6.353, 9.978, 9.106], [2.676, 0.001, 7.161], [6.347, 7.348, 5.165], [0.4, 3.659, 10.422], [10.125, 8.31, 3.72], [0.386, 7.193, 0.597], [2.141, 1.809, 4.147], [5.713, 5.388, 2.794], [4.654, 5.434, 7.289], [6.542, 2.996, 2.033], [4.874, 8.048, 2.85], [9.225, 10.208, 8.593], [0.177, 1.058, 8.79], [7.187, 1.876, 4.089], [3.709, 6.612, 1.021], [7.774, 0.758, 1.291], [8.002, 9.294, 6.665], [9.151, 6.592, 9.237], [0.963, 9.906, 10.721], [9.384, 8.976, 0.005], [10.641, 4.356, 8.07], [4.935, 1.559, 0.301], [3.789, 3.998, 1.015], [3.609, 10.464, 4.758], [0.651, 10.015, 2.206], [3.685, 4.335, 3.979], [2.862, 5.977, 9.549], [0.796, 10.241, 4.654], [1.882, 6.38, 2.798], [8.935, 6.388, 6.12], [8.227, 2.249, 9.41], [6.861, 7.639, 8.237], [2.519, 4.198, 7.55], [7.067, 4.608, 4.925], [6.955, 1.343, 7.114], [7.936, 3.988, 7.584], [0.504, 8.228, 9.1], [4.732, 8.045, 9.923], [5.52, 9.749, 6.682], [5.221, 5.447, 10.088], [9.63, 0.866, 6.417]], "Si": [[10.387, 4.097, 2.928], [0.96, 0.158, 1.015], [10.895, 2.896, 0.909], [3.503, 1.229, 10.502], [6.722, 9.145, 7.66], [6.16, 8.882, 2.217], [4.115, 6.638, 10.383], [7.278, 2.574, 8.118], [10.896, 8.446, 10.628], [10.566, 9.848, 3.49], [3.704, 1.172, 4.539], [10.261, 0.136, 7.716], [5.085, 9.639, 10.199]], "Y": [[7.721, 0.117, 5.295], [2.568, 6.432, 7.024], [8.935, 0.361, 10.447], [9.831, 4.344, 6.019], [4.655, 0.924, 7.633], [9.772, 7.943, 7.494], [9.159, 4.489, 9.737], [7.953, 6.56, 3.835], [6.761, 5.865, 6.808], [7.714, 7.472, 10.526], [1.691, 5.542, 0.715]]}}, "structure_relaxed_by_dft": {"cubic_cell_side_angstrom": 10.894, "positions_angstrom": {"Hf": [[0.138, 1.346, 4.913], [4.143, 4.144, 8.801], [8.707, 1.883, 2.657], [5.071, 8.825, 4.794], [5.745, 3.396, 4.024], [0.569, 6.768, 4.232], [3.789, 6.377, 3.297], [1.079, 2.894, 8.4], [2.478, 3.496, 5.598], [1.924, 9.848, 8.759], [5.889, 0.757, 1.923], [2.929, 2.705, 2.178], [2.13, 9.336, 5.887], [5.876, 4.565, 1.034]], "N": [[4.278, 2.234, 5.743], [9.459, 0.193, 3.686], [2.353, 1.117, 0.907], [10.024, 2.889, 4.081], [9.984, 5.53, 3.673], [10.535, 1.239, 0.945], [3.067, 2.322, 9.238], [9.446, 3.601, 1.507], [0.863, 2.523, 6.389], [5.713, 9.757, 0.831], [3.278, 7.622, 4.977], [3.737, 10.569, 9.716], [6.31, 10.012, 3.48], [4.478, 1.675, 3.141], [1.033, 3.684, 2.119]], "O": [[2.78, 8.441, 7.725], [7.301, 7.747, 1.938], [5.728, 2.925, 8.614], [1.342, 5.202, 5.401], [0.755, 7.663, 6.09], [0.409, 9.901, 7.198], [7.53, 5.356, 0.255], [6.338, 9.986, 9.076], [2.661, 0.014, 7.154], [6.316, 7.314, 5.162], [0.438, 3.638, 10.401], [10.113, 8.294, 3.717], [0.369, 7.176, 0.601], [2.136, 1.801, 4.143], [5.703, 5.378, 2.818], [4.637, 5.385, 7.26], [6.514, 2.997, 2.031], [4.849, 8.039, 2.84], [9.189, 10.177, 8.56], [0.162, 1.053, 8.781], [7.162, 1.843, 4.031], [3.728, 6.596, 1.018], [7.764, 0.788, 1.255], [7.982, 9.267, 6.626], [9.117, 6.592, 9.22], [0.928, 9.902, 10.696], [9.347, 8.959, 0.007], [10.627, 4.369, 8.064], [4.919, 1.55, 0.319], [3.785, 3.992, 0.959], [3.607, 10.444, 4.763], [0.673, 9.987, 2.209], [3.656, 4.297, 3.918], [2.867, 5.965, 9.526], [0.798, 10.221, 4.649], [1.878, 6.357, 2.786], [8.908, 6.374, 6.105], [8.232, 2.249, 9.404], [6.835, 7.637, 8.225], [2.512, 4.171, 7.541], [7.07, 4.566, 4.937], [6.957, 1.348, 7.102], [7.922, 3.989, 7.587], [0.502, 8.206, 9.082], [4.745, 8.037, 9.905], [5.499, 9.732, 6.665], [5.242, 5.454, 10.054], [9.621, 0.871, 6.396]], "Si": [[10.368, 4.097, 2.916], [0.954, 0.164, 1.024], [0.004, 2.893, 0.912], [3.489, 1.222, 10.49], [6.71, 9.141, 7.639], [6.143, 8.863, 2.208], [4.125, 6.629, 10.357], [7.269, 2.573, 8.12], [10.858, 8.429, 10.608], [10.551, 9.829, 3.484], [3.701, 1.169, 4.534], [10.234, 0.132, 7.694], [5.082, 9.636, 10.182]], "Y": [[7.717, 0.125, 5.271], [2.537, 6.414, 7.04], [8.925, 0.354, 10.418], [9.807, 4.326, 6.013], [4.649, 0.93, 7.626], [9.745, 7.922, 7.471], [9.155, 4.491, 9.743], [7.909, 6.508, 3.819], [6.75, 5.853, 6.813], [7.671, 7.462, 10.509], [1.692, 5.538, 0.712]]}}, "run_times": ["melt and quench on the learned potential PET-MAD-S 1.6 (with VASP's single points, to correct its pressure), 6 runs (98 to 101 atoms): 4,198 to 5,145 s each on 4 vCPUs (Intel Xeon).", "r²SCAN+rVV10 relaxation in VASP, 6 runs (98 to 101 atoms): 398 to 972 s each on 16 vCPUs (AMD EPYC, Intel Xeon).", "r²SCAN response to a field in VASP, 4 runs (98 to 101 atoms): 1,410 to 1,757 s each on 16 vCPUs (AMD EPYC).", "r²SCAN+rVV10 force constants in VASP, 4 runs (98 to 101 atoms): 646 to 1,360 s each on 16 vCPUs (AMD EPYC).", "r²SCAN+rVV10 elastic constants in VASP, 6 runs (98 to 101 atoms): 787 to 1,191 s each on 16 vCPUs (AMD EPYC, Intel Xeon).", "HSE06 levels in VASP, 4 runs (98 to 101 atoms): 176 to 293 s each on 16 vCPUs (AMD EPYC, Intel Xeon).", "r²SCAN optical spectrum in VASP, 4 runs (98 to 101 atoms): 579 to 806 s each on 16 vCPUs (AMD EPYC)."]}